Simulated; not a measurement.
{"formula": "BaZn2P2", "space_group": "I4/mmm", "property": "Raman spectrum", "method": {"name": "harmonic modes at Γ, from force constants, Born charges and Raman tensors by perturbation theory in r²SCAN, with Placzek's formula for a powder's areas at 532 nm and 300 K, off resonance", "program": "The DFT code, with our own scripts for the modes, their symmetries and their areas", "known_error": "In our tests on 40 insulators, half of 110 measured Raman lines were met within 1.4%, and nine in ten within 7%."}, "notes": ["Strongest means of largest area. Widths aren't calculated, and a narrow line may stand taller.", "Only a few kinds of bond are examined in naming a mode's motion, so it may also stretch others.", "The remaining notes are on the crystal's structure and ground state.", "A real form can lie above another if it is made at high pressure or temperature. DFT can also misrank two forms, as r²SCAN puts rutile above anatase, and hcp Co above bcc."], "caution": "Some of these results are doubtful; see the notes after them.", "structure": {"cell": {"a": 4.002, "c": 13.279}, "sites": [["Ba", "2a", 0, 0, 0], ["Zn", "4d", 0, 0.5, 0.25], ["P", "4e", 0, 0, 0.3586]], "relaxed_in": "r²SCAN", "starting_structure": "a measured one from the Crystallography Open Database"}, "values": {"lines_allowed_by_symmetry": 4, "strongest_line_cm-1": null, "strongest_line_percent_of_area": null, "strongest_line_efficiency_1e-9_per_cm_per_sr": null, "total_efficiency_1e-9_per_cm_per_sr": null, "lines": [{"frequency_cm-1": 122, "symmetry": "Eg", "area_percent_of_strongest": null, "kinetic_energy_and_motion": "Zn 71%, P 29%"}, {"frequency_cm-1": 128, "symmetry": "B1g", "area_percent_of_strongest": null, "kinetic_energy_and_motion": "Zn 100%"}, {"frequency_cm-1": 238, "symmetry": "Eg", "area_percent_of_strongest": null, "kinetic_energy_and_motion": "P 71%, Zn 29%; stretches Zn–P"}, {"frequency_cm-1": 307, "symmetry": "A1g", "area_percent_of_strongest": null, "kinetic_energy_and_motion": "P 100%; stretches Zn–P"}], "optical_modes_by_where_symmetry_allows_them": {"Raman": "A1g + B1g + 2Eg", "infrared": "2A2u + 2Eu"}, "mean_electronic_permittivity": 10.66}, "ground_state": {"method": "r²SCAN", "program": "dft", "energy_above_hull_meV_per_atom": 25, "magnetic_order": "none"}, "notes_on_the_results": {"notes": ["In r²SCAN the crystal has almost no gap, so any laser would be in resonance.", "In r²SCAN the least direct gap is only 0.62 eV, under our limit of 0.7 eV, below which a response of third order depends strongly on the gap, and may not be converged. So the lines' areas are unsettled, and nothing that rests on them counts as a value.", "By the unsettled areas, the line of largest area, at 122 cm⁻¹ and of symmetry Eg, has an efficiency of 8837 × 10⁻⁹ per cm and steradian, and 53% of the area of all the lines. Together, they have 16557 × 10⁻⁹ per cm and steradian.", "The line at 238 cm⁻¹ is 71% as strong as the strongest, so the calculation's error could make them change places.", "With a least direct gap of only 0.62 eV in r²SCAN, the Raman strengths are rough, and in our test a gap of 1.2 eV gave ZnO the wrong strongest line. They grow fast as a gap narrows, so any error in the gap shows in them, and a laser of 2.33 eV that is near the real gap, or above it, gives other strengths, by resonance.", "A separate calculation of its harmonic spectrum, by frozen waves, found no imaginary mode at its own wavevectors.", "The remaining notes are on the crystal's structure and ground state.", "The crystal lies 25 meV per atom above another structure of this formula, one built by analogy with a form of BaZn₂As₂, in space group Pnma.", "In r²SCAN, a gap as narrow as this crystal's is often half the real one, or less."]}, "run_times": {"this_property": ["r²SCAN DFPT Γ-point phonons, permittivity and Born charges with their ground state (5 atoms, 400 k-points, further k-points of its own for the field's response): 29 s on 16 vCPUs (AMD EPYC).", "r²SCAN DFPT Raman tensors and χ⁽²⁾ with their ground state (5 atoms, 6×6×6 k-mesh, 16×16×16 k-mesh for the density and further k-points of its own for the field's response): 3.9 min on 16 vCPUs (Intel Xeon).", "Together these used 70 vCPU-minutes."]}}